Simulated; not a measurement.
{"formula": "SrSO3", "space_group": "Pnma", "property": "relaxed structure and formation energy", "method": {"name": "r²SCAN", "program": "our DFT code", "known_error": "On oxides and halides in our tests, it missed measured formation enthalpies by 0.07 eV per atom and volumes by 1% on average. Its competing phases and elements may have used any of our builds. Put on one zero, their energies agreed within 0.13 meV per atom in nine of ten, but about one magnetic run in fifty ended in another state."}, "notes": ["A learned potential took the relaxation's first steps, and DFT finished it. No distortion of lower symmetry was looked for, except any that an order of spins or orbitals brings, so the crystal may be unstable against one.", "The hull is built from a list of measured and predicted phases of these elements, in the same method. Most of those were relaxed by a learned potential and then loosely by DFT, which in a few left the potential's cell as it was.", "A label such as O1 counts that element's sites, in the structure's order.", "The formation energy is relative to fcc Sr (ferromagnetic in r²SCAN, unlike the real metal; the moments lower that metal by about 8 meV per Sr atom), orthorhombic S₈ and O₂ molecules.", "The gap in r²SCAN is typically 20 to 30% too narrow, by our tests."], "values": {"formation_energy_eV_per_atom": -2.357, "energy_above_hull_meV_per_atom": 71, "cohesive_energy_eV_per_atom": 5.01, "band_gap_eV": 5.2, "gap_is_direct": false, "least_direct_gap_eV": 5.22, "density_g_per_cm3": 3.94, "volume_Å3_per_atom": 14.14, "magnetic_order": "none", "dimensions_of_bonding": 3, "is_polar": false, "nearest_neighbours_Å": {"S–O": 1.53, "Sr–O": 2.62}, "neighbours": {"Sr": "9 O at 2.62 to 2.84 Å and 4 S (2 at 3.34 and 2 at 3.38 Å) [3 more S at 3.63 to 3.68 Å]", "S": "3 O (2 at 1.53 and 1 at 1.54 Å) and 4 Sr (2 at 3.34 and 2 at 3.38 Å)", "O1": "1 S at 1.54 Å and 3 Sr (1 at 2.62 and 2 at 2.84 Å)", "O2": "1 S at 1.53 Å and 3 Sr (1 at 2.64, 1 at 2.66 and 1 at 2.69 Å)"}, "lowest_mixture_of_other_formulas": [{"formula": "SrSO4", "space_group": "P2_1/c", "share_of_atoms": 0.9, "formation_energy_eV_per_atom": -2.424, "structure_is_by_analogy": true}, {"formula": "SrS", "space_group": "Fm-3m", "share_of_atoms": 0.1, "formation_energy_eV_per_atom": -2.464, "structure_is_from": "the Materials Project"}], "energy_above_that_mixture_meV_per_atom": 71}, "measured": ["Measured on SrSO3 (orthorhombic): density 3.9 g/cm³.", "Measured on SrSO3 (phase not stated): formation enthalpy -1177 kJ/mol (298 K)."], "structure": {"cell": {"a": 12.094, "b": 5.272, "c": 4.437}, "sites": [["Sr", "4c", 0.1388, 0.25, 0.0525], ["S", "4c", 0.4143, 0.25, 0.0083], ["O", "4c", 0.4377, 0.25, 0.6676], ["O", "8d", 0.1621, 0.5212, 0.5554]], "relaxed_in": "r²SCAN", "before_relaxation": {"source": "a guess, made by putting other elements into another crystal's structure, and relaxing or resizing it with learned potentials", "space_group": "Pnma", "cell": {"a": 12.158, "b": 5.289, "c": 4.382}, "sites": [["Sr", "4c", 0.1404, 0.25, 0.0477], ["S", "4c", 0.4145, 0.25, 0.0059], ["O", "4c", 0.4385, 0.25, 0.6621], ["O", "8d", 0.1622, 0.5214, 0.5519]]}}, "notes_on_the_results": {"notes": ["Through its 9 O, Sr shares edges with 8 Sr and 3 S, and corners with 2 Sr and 3 S. Through its 3 O, S shares edges with 3 Sr, and corners with 3 Sr.", "The SrSO₄ in the mixture lies 2 meV per atom below a measured form, which is in space group Pnma (COD 9004483).", "Only estimates put some other structures of this formula higher, so one may still be lower. They rest partly on a stored DFT result in ABINIT's r²SCAN, shifted by a fit to the scale of our DFT code's r²SCAN, and partly on a structure that a learned potential relaxed, and DFT didn't. The nearest are in space groups P2_1/m and P2_1/c, and are estimated to lie about 5 and 30 meV per atom higher.", "The relaxed crystal is itself among the listed phases, one built by analogy with a form of SrSeO₃.", "No moments survive from a start with parallel spins.", "The band gap is indirect, from the zone-boundary point k = (0, 0.5, 0.5) to a point near k = (0, 0.3, 0.46). At their nearest, the two edges' k-points lie 0.25 Å⁻¹ apart. The least direct gap lies at the zone-boundary point k = (0, 0.5, 0.5). Here k is in the reciprocal axes of the conventional cell."]}, "run_times": {"relaxation_and_ground_state": ["The learned potential PET-MAD, first guess at the structure, which DFT may not use (20 atoms): 12 s on 4 vCPUs (Intel Xeon).", "Our DFT code, r²SCAN single point (20 atoms, 40 k-points, spin-polarised): 18 s on 4 vCPUs (AMD EPYC).", "Our DFT code, r²SCAN single point (20 atoms, 189 k-points): 5 s on 16 vCPUs (AMD EPYC).", "Our DFT code, r²SCAN relaxation (20 atoms, 40 k-points, 6 steps): 12 s on 16 vCPUs (AMD EPYC).", "Our DFT code, r²SCAN single point with band energies (20 atoms, 40 k-points, bands at 68 k-points): 9 s on 16 vCPUs (AMD EPYC).", "Our DFT code, r²SCAN single point with band energies, 3 runs (20 atoms, 40 k-points): from 12 s (bands at 5 k-points) to 16 s (bands at 16 k-points) on 4 vCPUs (AMD EPYC), summing to 43 s.", "Together these used 12 vCPU-minutes."]}}